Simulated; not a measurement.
{"material": "amorphous SiO₂/largely crystalline HfO₂ with an oxide layer of 75% Ba and 25% Tb", "family": "dipole layers between amorphous silica and largely crystalline hafnia", "design": {"dopant": "Tb", "codopant": "Ba", "share": 75}, "added_cations_1e14_per_cm2": {"Ba": 5.44, "Tb": 1.81}, "method": "Learned potentials made this structure. NEP89 quenched the two films, and PET-MAD relaxed them, and then, with every mass set to 25 u, melted the middle of the stack at 5000 K, held it at 3200 K for 4.5 ps, cooled it to 1400 K in 9 ps and then to 100 K, and relaxed it. r²SCAN in our DFT code at 500 eV (PAW, Γ point, dipole correction) then relaxed it for up to 12 steps, towards 0.12 eV/Å. Atoms tagged 0 stayed where the potentials put them, and those tagged 2 moved as one body. The undoped stacks' and crystalline oxides' values were calculated beforehand in our DFT code, with the same PAW files. A threshold shift is the vacuum step of a blank, which is the same stack with a layer of HfO₂, less this stack's. The learned potential is poor for open 4f shells, so it melted Y in place of Tb, and only the DFT relaxation tells the two apart. There Tb is trivalent, with its 4f electrons held in the core, so their levels are left out of the gap.", "check_against_measurements": "This method missed its check: for six elements, differences between mean shifts were 0.32 V off, where 0.25 was allowed and predicting no change gives 0.44. That supports a large change's direction, and not its size. The other quantities are unchecked. No measured shift was compared for Ba. No measured shift was compared for Tb.", "limits": "There is no silicon channel, gate metal or fixed charge, and the layer was put at the interface by hand. The potentials have no explicit long-range electrostatics. PET-MAD's energies favour large dipoles more than r²SCAN's do, so it probably exaggerates differences between layers. The slab's free faces can set its gap. The melt's height is fixed by an assumed volume for each oxide, which the added thickness mostly repeats.", "note": "This is one small glass. Its step scatters from glass to glass by 0.6 to 1.2 V, depending on the layer, so only the mean of many is a prediction. A state's shares are as our DFT code divides it among the atoms, and another division would give other shares.", "caution": "Some of these results are doubtful; see the notes after them.", "zero_of_the_shifts": "The blank only adds HfO₂ to HfO₂, which should shift nothing, yet its vacuum step lies 0.26 ± 0.05 V from that of the stack with no layer, for an unknown cause. So the zero of these shifts is unsure by about that much, and those from the blank were mostly more negative than the measured ones.", "threshold_shift_of_all_cells_V": {"mean": -1.059, "standard_error": 0.084, "cells": 127, "mean_from_the_stack_with_no_layer": -0.798}, "r2SCAN": {"vacuum_step_hafnia_less_silica_eV": -0.541, "slab_gap_eV": 3.717, "highest_filled_state_shares": {"O": 0.89, "Si": 0.01, "Hf": 0.0, "Ba": 0.09, "Tb": 0.0}, "lowest_empty_state_shares": {"O": 0.4, "Si": 0.0, "Hf": 0.6, "Ba": 0.0, "Tb": 0.0}, "threshold_shift_V": -1.047, "largest_force_left_eV_per_angstrom": 1.881, "dopants": {"Ba": {"effective_coordination_number": 5.3, "oxygen_bond_angstrom": 2.673, "share_of_its_oxygens_on_Si": 0.59, "share_of_its_oxygens_on_Hf": 0.52}, "Tb": {"effective_coordination_number": 4.84, "oxygen_bond_angstrom": 2.247, "share_of_its_oxygens_on_Si": 0.6, "share_of_its_oxygens_on_Hf": 0.5}}, "Si_O_Si_bridges": 41, "oxygens_on_one_Si": 14, "O_O_bonds": 0}, "structure_from_the_learned_potentials": {"cell_angstrom": [10.5, 10.5, 30.0], "elements": "O Si O O Si O O O O O O O Si Si O O Si Si O O Si O O O O O O Si Si O Si Si O Si Si Si O Si O O O Si Si O O O O O Si Si O O Si Si O O O O O O Si O O O O Si O O O O Si O O O O Hf O O Hf O O O O O O O Hf O O O O O O Hf O O O O Hf O O O Hf Hf O O Hf Hf O O O O O O O O Hf O Hf O Hf Hf O Hf O Hf O Hf O Hf Hf O Hf O O Hf O Hf Hf O O Hf O Hf Ba O O Ba O Tb O Ba O O O Tb O Ba Ba Ba O", "tags": "11101010001001110000010010011111101100010101111100010010000101001011001012222211221111222121212211221211112221111112122212222121211121212221121111111111111111111", "positions_angstrom": [[3.928, 3.51, 10.733], [2.786, 6.369, 10.99], [10.369, 1.393, 10.766], [10.174, 3.996, 5.47], [5.38, 3.106, 11.297], [6.128, 1.006, 5.948], [5.748, 1.762, 10.465], [4.032, 7.667, 8.572], [0.287, 7.834, 7.786], [8.171, 8.088, 8.136], [5.329, 2.834, 12.88], [9.475, 1.37, 5.862], [5.433, 10.312, 6.843], [2.856, 3.928, 9.62], [9.839, 8.57, 10.125], [8.773, 10.135, 11.926], [9.619, 8.668, 8.536], [2.504, 10.096, 7.104], [2.319, 4.42, 5.849], [2.261, 8.677, 6.302], [0.765, 8.012, 6.242], [6.849, 6.912, 10.21], [1.303, 0.606, 6.731], [10.314, 9.224, 5.631], [8.788, 7.547, 12.412], [5.412, 8.695, 6.525], [7.575, 3.194, 5.772], [1.752, 2.596, 13.564], [4.674, 3.497, 14.266], [3.502, 6.408, 18.623], [5.856, 6.013, 11.163], [8.827, 1.144, 11.266], [10.074, 4.007, 10.099], [4.936, 7.294, 7.268], [6.641, 9.13, 16.959], [0.59, 2.822, 10.67], [6.409, 2.52, 8.075], [6.594, 1.3, 9.136], [6.242, 6.45, 7.715], [1.778, 2.722, 9.567], [8.523, 5.543, 8.694], [9.681, 8.706, 11.784], [10.264, 0.127, 6.515], [8.015, 1.005, 9.824], [1.092, 3.283, 12.147], [2.338, 1.124, 13.236], [5.826, 6.675, 12.618], [0.576, 8.971, 12.523], [9.132, 2.937, 6.179], [0.816, 5.0, 6.103], [6.099, 10.469, 8.325], [2.027, 5.219, 10.172], [6.217, 2.586, 6.449], [9.75, 4.507, 8.568], [4.351, 6.152, 10.6], [9.269, 3.171, 7.783], [0.504, 5.069, 7.701], [4.152, 6.164, 6.391], [0.719, 6.55, 5.538], [4.167, 9.502, 10.756], [3.755, 4.588, 6.622], [7.992, 8.445, 16.36], [2.544, 9.824, 8.696], [3.454, 4.271, 8.185], [2.303, 7.839, 10.478], [7.463, 6.754, 8.707], [6.337, 4.446, 11.08], [8.316, 2.214, 12.321], [3.888, 0.28, 6.702], [4.923, 3.544, 6.123], [3.362, 8.75, 9.594], [9.679, 10.195, 7.978], [9.678, 9.119, 18.869], [2.689, 2.4, 22.51], [10.464, 2.392, 22.704], [4.093, 7.641, 23.0], [2.722, 0.643, 24.461], [7.973, 0.644, 24.461], [7.999, 2.65, 20.317], [3.576, 9.08, 18.655], [10.457, 5.888, 22.709], [7.967, 4.142, 24.475], [1.432, 2.151, 18.59], [8.68, 6.014, 18.73], [8.638, 4.302, 15.317], [3.038, 6.675, 15.6], [9.34, 4.139, 23.0], [2.717, 4.14, 24.47], [0.283, 0.637, 24.519], [0.634, 2.759, 14.682], [2.681, 5.886, 22.513], [3.994, 2.437, 18.777], [7.931, 5.886, 22.514], [7.603, 5.823, 20.43], [7.94, 2.402, 22.514], [10.464, 9.386, 22.701], [8.778, 0.63, 20.606], [3.968, 7.665, 20.879], [1.431, 2.391, 24.092], [7.97, 7.639, 24.465], [0.697, 7.199, 17.399], [5.529, 7.646, 24.53], [4.003, 6.685, 13.901], [10.363, 6.964, 19.232], [3.834, 0.607, 20.866], [9.015, 4.276, 20.924], [4.093, 4.143, 22.999], [6.682, 2.394, 24.097], [5.21, 9.391, 22.708], [6.711, 2.714, 18.782], [9.892, 0.611, 16.97], [1.843, 9.386, 16.367], [9.158, 7.514, 20.883], [3.602, 4.134, 20.72], [0.97, 5.319, 19.56], [0.279, 7.64, 24.525], [5.263, 3.891, 19.309], [5.533, 0.643, 24.522], [9.345, 7.637, 22.997], [5.526, 4.142, 24.528], [8.111, 9.176, 20.227], [4.099, 0.644, 22.996], [2.718, 7.639, 24.467], [6.677, 5.892, 24.1], [5.214, 2.395, 22.707], [10.336, 0.931, 18.864], [5.207, 5.894, 22.714], [2.649, 9.42, 20.435], [2.688, 9.39, 22.511], [2.596, 6.003, 20.373], [2.637, 7.774, 17.124], [9.349, 2.595, 18.884], [1.43, 9.387, 24.092], [1.439, 7.777, 20.316], [7.94, 9.39, 22.512], [2.663, 2.144, 20.186], [0.276, 4.138, 24.526], [9.35, 0.639, 22.994], [6.68, 9.391, 24.094], [1.297, 0.372, 20.304], [6.463, 4.112, 20.879], [1.426, 5.886, 24.096], [5.992, 5.767, 18.912], [5.181, 7.704, 19.116], [7.853, 1.874, 15.17], [5.237, 2.643, 15.483], [2.596, 6.294, 12.579], [0.244, 3.963, 16.88], [5.427, 7.973, 17.042], [2.564, 9.657, 12.472], [4.095, 8.647, 13.654], [6.346, 9.146, 12.282], [6.661, 7.684, 20.553], [6.767, 9.318, 18.657], [6.204, 10.457, 16.218], [10.133, 9.076, 16.545], [3.052, 3.516, 14.041], [7.036, 5.772, 16.35], [3.761, 0.878, 16.589], [9.157, 4.803, 12.88], [5.115, 5.048, 14.476]]}, "structure_after_r2SCAN": {"cell_angstrom": [10.5, 10.5, 30.0], "elements": "O Si O O Si O O O O O O O Si Si O O Si Si O O Si O O O O O O Si Si O Si Si O Si Si Si O Si O O O Si Si O O O O O Si Si O O Si Si O O O O O O Si O O O O Si O O O O Si O O O O Hf O O Hf O O O O O O O Hf O O O O O O Hf O O O O Hf O O O Hf Hf O O Hf Hf O O O O O O O O Hf O Hf O Hf Hf O Hf O Hf O Hf O Hf Hf O Hf O O Hf O Hf Hf O O Hf O Hf Ba O O Ba O Tb O Ba O O O Tb O Ba Ba Ba O", "tags": "11101010001001110000010010011111101100010101111100010010000101001011001012222211221111222121212211221211112221111112122212222121211121212221121111111111111111111", "positions_angstrom": [[3.989, 3.413, 10.757], [2.803, 6.376, 10.937], [10.411, 1.258, 10.654], [10.174, 3.996, 5.47], [5.407, 3.039, 11.431], [6.128, 1.006, 5.948], [5.844, 1.733, 10.532], [4.032, 7.667, 8.572], [0.287, 7.834, 7.786], [8.171, 8.088, 8.136], [5.264, 2.539, 13.002], [9.475, 1.37, 5.862], [5.433, 10.312, 6.843], [2.924, 3.859, 9.643], [9.76, 8.527, 10.137], [8.567, 10.18, 11.789], [9.619, 8.668, 8.536], [2.504, 10.096, 7.104], [2.319, 4.42, 5.849], [2.261, 8.677, 6.302], [0.765, 8.012, 6.242], [6.864, 6.82, 10.219], [1.303, 0.606, 6.731], [10.314, 9.224, 5.631], [8.503, 7.617, 12.461], [5.412, 8.695, 6.525], [7.575, 3.194, 5.772], [1.731, 2.184, 13.32], [4.48, 3.395, 14.266], [3.04, 5.876, 17.54], [5.803, 6.085, 11.24], [8.82, 1.162, 11.091], [10.144, 3.908, 10.042], [4.936, 7.294, 7.268], [6.344, 8.724, 15.842], [0.654, 2.675, 10.551], [6.409, 2.52, 8.075], [6.594, 1.3, 9.136], [6.242, 6.45, 7.715], [1.863, 2.633, 9.486], [8.523, 5.543, 8.694], [9.384, 8.712, 11.732], [10.264, 0.127, 6.515], [8.103, 1.079, 9.613], [1.131, 3.096, 12.042], [2.467, 0.864, 12.78], [5.694, 6.922, 12.605], [0.17, 8.958, 12.651], [9.132, 2.937, 6.179], [0.816, 5.0, 6.103], [6.099, 10.469, 8.325], [2.066, 5.1, 10.274], [6.217, 2.586, 6.449], [9.75, 4.507, 8.568], [4.352, 6.089, 10.53], [9.269, 3.171, 7.783], [0.504, 5.069, 7.701], [4.152, 6.164, 6.391], [0.719, 6.55, 5.538], [4.05, 9.342, 10.82], [3.755, 4.588, 6.622], [7.697, 8.09, 15.248], [2.544, 9.824, 8.696], [3.454, 4.271, 8.185], [2.151, 7.729, 10.262], [7.463, 6.754, 8.707], [6.276, 4.479, 11.41], [8.323, 2.33, 12.03], [3.888, 0.28, 6.702], [4.923, 3.544, 6.123], [3.303, 8.702, 9.568], [9.679, 10.195, 7.978], [9.036, 8.75, 17.981], [2.083, 1.912, 21.398], [9.857, 1.903, 21.592], [3.487, 7.153, 21.888], [2.115, 0.155, 23.349], [7.367, 0.155, 23.349], [7.292, 2.056, 19.214], [3.295, 8.639, 17.523], [9.851, 5.4, 21.597], [7.361, 3.654, 23.364], [0.466, 1.98, 18.06], [8.202, 5.524, 17.682], [8.882, 4.08, 14.564], [2.345, 6.226, 15.062], [8.734, 3.65, 21.888], [2.111, 3.652, 23.358], [-0.324, 0.148, 23.408], [0.579, 1.942, 14.376], [2.074, 5.398, 21.401], [3.065, 2.049, 17.544], [7.324, 5.398, 21.402], [7.042, 5.234, 19.3], [7.334, 1.914, 21.402], [9.858, 8.898, 21.589], [8.249, 0.153, 19.645], [3.44, 7.173, 19.757], [0.825, 1.903, 22.98], [7.364, 7.151, 23.353], [-0.118, 6.949, 16.196], [4.922, 7.158, 23.418], [4.014, 6.849, 14.058], [9.732, 6.723, 18.096], [3.346, 0.199, 19.767], [8.404, 3.7, 19.795], [3.487, 3.654, 21.888], [6.076, 1.906, 22.985], [4.604, 8.903, 21.596], [5.772, 1.665, 17.95], [9.554, -0.011, 15.935], [1.529, 9.02, 15.42], [8.605, 7.059, 19.81], [3.02, 3.664, 19.55], [0.366, 5.047, 18.518], [-0.328, 7.151, 23.413], [4.666, 3.209, 17.822], [4.927, 0.154, 23.41], [8.739, 7.149, 21.885], [4.92, 3.654, 23.417], [7.481, 8.714, 19.21], [3.493, 0.156, 21.884], [2.112, 7.151, 23.355], [6.071, 5.403, 22.988], [4.608, 1.907, 21.595], [9.674, 0.353, 17.854], [4.6, 5.406, 21.602], [2.319, 9.01, 19.295], [2.082, 8.902, 21.4], [2.091, 5.521, 19.244], [1.857, 7.429, 16.452], [8.383, 1.858, 17.568], [0.824, 8.898, 22.98], [1.094, 7.484, 18.611], [7.334, 8.901, 21.401], [1.991, 1.738, 19.156], [-0.33, 3.65, 23.414], [8.744, 0.15, 21.883], [6.074, 8.903, 22.982], [0.866, -0.19, 19.037], [5.866, 3.583, 19.502], [0.82, 5.398, 22.984], [5.534, 5.245, 17.664], [4.742, 7.099, 17.925], [7.906, 1.767, 14.755], [5.052, 2.969, 15.745], [2.653, 6.693, 12.484], [0.358, 3.702, 16.144], [5.148, 7.499, 15.727], [2.305, 9.236, 12.391], [3.892, 8.819, 13.768], [6.052, 9.531, 12.534], [6.1, 7.136, 19.416], [6.253, 8.79, 17.507], [6.033, 10.098, 15.072], [9.842, 8.712, 14.771], [2.912, 3.101, 14.064], [7.165, 5.517, 15.415], [3.552, 0.298, 15.74], [9.258, 4.938, 12.375], [4.815, 4.957, 14.045]]}, "notes_on_the_results": {"known_limit": "Where our DFT code holds a lanthanide's 4f shell in the core, it uses pslibrary's PAW files with an added f projector. That projector was set by agreement with VASP, so a repeat in VASP isn't wholly independent. "}, "run_times": ["melt and quench of 2 cells with the learned potential PET-MAD, 64 runs (161 atoms): 2,252 to 5,806 s each on 4 vCPUs (AMD EPYC, Intel Xeon).", "r²SCAN relaxation in our DFT code, 127 runs (161 atoms): 147 to 1,047 s each on 16 vCPUs (AMD EPYC, Intel Xeon).", "HSE06 single point in our DFT code, 4 runs (161 atoms): 501 to 868 s each on 16 vCPUs (AMD EPYC, Intel Xeon)."]}